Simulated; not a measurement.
{"step": "COH* → OH* + C*", "face": "NiSi(010)", "about": "Part of a network of reactions for the thermal atomic layer deposition of NiSi on itself. The slab was cut from the crystal at rev-vdW-DF2's lattice (a = 5.156, b = 3.364, c = 5.600 Å), and is 6.7 Å thick, with its lowest 40% of atoms held and Ni and Si outermost. In rev-vdW-DF2 its surface energy is 16% above that of the lowest face that was tried, (111), at chemical potentials midway between those of the film's equilibria with its two neighbouring solids. In rev-vdW-DF2's tests of this slab with Cl, CO and an adatom, a finer k-mesh than the energies' moved an energy of adsorption by up to 0.01 eV (0.9%), a wider cell (where the site was the same) by 0.05 eV (3.9%), and more held layers by 0.03 eV (2.3%), where the percentages are of those energies' mean size. Large adsorbates in the wide cell also shift the top atoms sideways, by up to 0.5 Å, which those tests don't cover. ", "method": "Plane-wave PAW DFT in our DFT code. rev-vdW-DF2 made the structures and vibrations, from starts that learned potentials proposed, and r²SCAN+rVV10, optB88-vdW and RPBE are single points on those structures. optB88-vdW is close kin to rev-vdW-DF2, so their agreement shows little, and RPBE has no dispersion, so it binds large fragments too weakly. A star marks what is adsorbed. Each fragment is alone in its cell on a clean face, where a film that grows is crowded and rough. Energies are electronic, with no zero-point energy unless they say so. The slab is Ni40Si40, with its lowest 32 atoms held, in a cell of 1.16 nm² by 22.5 Å, with a dipole correction. Its k-mesh is 2×2 shifted for structures and 3×3 shifted for energies, which are extrapolated from a Gaussian smearing of 0.2 eV. Each energy had a search for lower electronic states. rev-vdW-DF2's also tested for a magnet, and the other methods have spin only where it found one. Wavenumbers are with the slab held still, so by the reduced mass the stretch of a bond to one of its atoms is too low, by up to about half where that atom is much the lighter. Reactants and products are each at their lowest found, and apart, from runs that aren't among those timed here. Atoms count as bonded within 1.22 times the sum of their covalent radii plus 0.1 Å, and hollows of different stacking aren't told apart.", "search": "The learned potential PET-MAD began 18 scans and 40 guesses with the bonds half made, and refined the lowest, which it also tried at 24 other places. Another learned potential climbed from 32 copies of the lowest tops. DFT tried 1 of the lowest paths, and a lower one may exist. Moves between sites and conformers are taken to be faster than the step. One calculator jumped between all these structures, which is the likely cause of any warning on its trajectory's energy.", "known_errors": ["Against 15 barriers of small molecules on Ru, Rh, Ir and NiAl, derived from measurements (three are those of functionals that match molecular beams, one of them RPBE), the mean absolute error was 0.41 eV (46% of the mean size) in rev-vdW-DF2, 0.50 (55%) in r²SCAN+rVV10, 0.35 (39%) in optB88-vdW and 0.16 (18%) in RPBE. On average rev-vdW-DF2 put the 7 from the gas 0.56 eV (77%) too low, the 5 splittings on the surface 0.29 eV (31%) too low and the 3 recombinations 0.28 eV (22%) too high. In rev-vdW-DF2, 29 differences between them of over 0.2 eV (0.87 on average) were 58% off, and 86% had the right sign. So rev-vdW-DF2 missed our pass mark (0.2 eV and 25%, with differences under 50% off and 85% right in sign). RPBE met it. Trends between faces are barely tested. No measured case had a halogen, a precursor or a large ligand, or was on Mo or a silicide.", "A random 162 steps were searched again on PET-MAD alone, about three times as hard and from another seed. In rev-vdW-DF2 its top was over 0.1 eV lower (about 14% of a typical barrier) in 24, and that much higher in 11. Only 10 of the lower ones were converged saddles that lead to the products, and those were at most 0.5 eV lower.", "As a test of the program alone, VASP made r²SCAN+rVV10 single points on the same structures for 1099 steps of smaller fragments without spin. Its barriers differed from our DFT code's by a mean 0.004 eV (0.6% of their mean size), and by at most 0.03."], "outcome": "The top is a saddle that was converged on DFT's forces, with a negative curvature along its mode. DFT relaxations from its two sides gave the structures before and after it. Those could stop at 0.05 eV/Å, so either may be a shelf and no true minimum.", "top_above_the_reactants_eV": {"rev-vdW-DF2": 0.44, "r²SCAN+rVV10": 0.36, "optB88-vdW": 0.49, "RPBE": 0.62, "range": "0.26 eV, 54% of their mean size (0.13 eV without RPBE)"}, "reaction_energy_eV": {"rev-vdW-DF2": -1.2, "r²SCAN+rVV10": -1.44, "optB88-vdW": -1.22, "RPBE": -1.07, "range": "0.37 eV, 30% of their mean size (0.24 eV without RPBE)", "signs": "agree"}, "rates": {"about": "By transition-state theory, at kT/h over the highest in free energy of the top and the two sides, with no tunnelling, diffusion or count of equivalent paths. Where two fragments meet, a constant is per site, and is to be multiplied by both coverages. The adsorbate's atoms vibrate harmonically on a rigid slab, with imaginary modes and those under 50 cm⁻¹ raised to that, which understates the entropy of what is loosely bound.", "°C": [200, 300, 400], "forward": {"rev-vdW-DF2_zero_point_change_to_the_top_eV": -0.06, "rev-vdW-DF2_prefactor_over_the_top_at_300_°C_per_s": "2.7e+12", "log10_rate_constant_per_s": {"rev-vdW-DF2": [8.3, 9.1, 9.6], "r²SCAN+rVV10": [9.2, 9.8, 10.2], "optB88-vdW": [7.8, 8.6, 9.2], "RPBE": [6.4, 7.5, 8.2], "range": [2.8, 2.3, 2.0], "range_without_RPBE": [1.4, 1.2, 1.0]}}, "backward": {"rev-vdW-DF2_zero_point_change_to_the_top_eV": -0.02, "rev-vdW-DF2_prefactor_over_the_top_at_300_°C_per_s": "2.2e+12", "log10_rate_constant_per_s": {"rev-vdW-DF2": [-4.9, -1.9, 0.2], "r²SCAN+rVV10": [-6.6, -3.3, -1.0], "optB88-vdW": [-5.7, -2.6, -0.4], "RPBE": [-5.4, -2.3, -0.2], "range": [1.7, 1.4, 1.2], "range_without_RPBE": [1.7, 1.4, 1.2]}}}, "in_rev-vdW-DF2": {"apart": {"COH*": "C to 1 Ni and 2 Si", "C*": "C to 2 Ni and 2 Si", "OH*": "O to 1 Si"}, "along_the_path": {"before": {"eV_against_the_top_on_the_structures_mesh": -0.04, "parting_C1–O2_Å": 1.56, "bonded": "C to 2 Ni and 2 Si; O to 1 Si"}, "top": {"eV_against_the_top_on_the_structures_mesh": 0.0, "parting_C1–O2_Å": 1.79, "bonded": "C to 2 Ni and 2 Si; O to 1 Si"}, "after": {"eV_against_the_top_on_the_structures_mesh": -1.36, "parting_C1–O2_Å": 3.0, "bonded": "C to 2 Ni and 2 Si; O to 1 Si"}}, "at_the_top": {"bonds_to_the_slab_Å": {"C1–Si(s)": [1.86, 2.13], "C1–Ni(s)": [1.89, 2.24], "O2–Si(s)": [1.77]}, "own_bonds_Å": {"O2–H3": 1.0}, "bader_charge_e": -1.66, "bader_charges_e": {"C1": -1.03, "O2": -1.16, "H3": 0.53}, "work_function_eV": {"clean": 5.01, "with_it": 5.02}, "d_band_centre_of_the_bonded_atoms_when_clean_eV": -2.02, "largest_move_of_a_slab_atom_Å": 0.14, "wavenumbers_cm-1": "240i 200 288 332 519 699 830 871 3176", "structure_Å": "C1 0.00 0.00 0.59; O2 0.44 -1.50 1.47; H3 1.42 -1.67 1.39; Ni(s) 0.28 -0.29 -1.61; Si(s) 1.60 0.80 0.08; Si(s) -0.45 -2.01 0.02; Ni(s) -1.79 -0.12 0.00"}}, "run_times": ["a search for a fragment's poses with the learned potential PET-MAD (83 atoms): 269 s on 16 vCPUs (AMD EPYC).", "a search for a step's saddles with the learned potential PET-MAD (83 atoms): 1,392 s on 16 vCPUs (AMD EPYC).", "rev-vdW-DF2 search for a saddle and its ends in our DFT code, with the learned potential PET-MAD choosing the steps (83 atoms): 326 s on 16 vCPUs (AMD EPYC).", "rev-vdW-DF2 relaxation of a slab in our DFT code (80 atoms): 40 s on 16 vCPUs (Intel Xeon).", "rev-vdW-DF2 single point on a slab in our DFT code, with a search for lower electronic states, 3 runs (80 to 83 atoms): 25 to 388 s each on 16 vCPUs (AMD EPYC, Intel Xeon).", "r²SCAN+rVV10 single point on a slab in our DFT code, with a search for lower electronic states, 2 runs (80 to 83 atoms): 151 to 243 s each on 16 vCPUs (AMD EPYC, Intel Xeon).", "optB88-vdW single point on a slab in our DFT code, with a search for lower electronic states, 2 runs (80 to 83 atoms): 48 to 103 s each on 16 vCPUs (Intel Xeon).", "RPBE single point on a slab in our DFT code, with a search for lower electronic states, 2 runs (80 to 83 atoms): 28 to 77 s each on 16 vCPUs (AMD EPYC, Intel Xeon).", "searches for saddles and their ends with a learned potential, and not DFT (83 atoms): 20 s on one shared H100.", "rev-vdW-DF2 force constants of an adsorbate by finite differences in our DFT code (83 atoms): 442 s on 16 vCPUs (Intel Xeon)."]}